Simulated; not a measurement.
{"formula": "Fe2Ga2S5", "space_group": "P-3m1", "property": "orbital make-up of the electronic states", "method": {"name": "r²SCAN+rVV10, with Löwdin's projections of the states", "program": "our DFT code", "known_error": "In our tests on 61 crystals, our DFT code and VASP agreed within 0.05 eV on a centre and 1 point on a share nine times in ten, but another choice of orbitals often changes a share by 10 to 60% of itself, and typically moves a centre by 0.1 eV, or by 0.3 for an early metal's d and 0.7 for a metal's p."}, "notes": ["Our DFT code projects the states on free atoms' orbitals, made orthogonal by Löwdin's method, and our own script averages over energy, so counts and shares are approximate.", "The remaining notes are on the crystal's structure and ground state.", "r²SCAN's large moments can open a gap in a chalcogenide or pnictide of Fe, Co or Ni that is really a metal, as FeSe is, though a real gap may also be over twice as wide.", "r²SCAN+rVV10 can choose the wrong magnetic order, or give one to a crystal that really has none."], "caution": "The crystal's structure or ground state is in some doubt; see the notes after the results.", "values": {"filled_shells": null, "shares_of_the_band_edges_percent": null}, "structure": {"cell": {"a": 3.625, "c": 14.944}, "sites": [["Fe", "2d", "1/3", "2/3", 0.0948], ["Ga", "2d", "1/3", "2/3", 0.6747], ["S", "1a", 0, 0, 0], ["S", "2d", "1/3", "2/3", 0.3935], ["S", "2d", "1/3", "2/3", 0.822]], "relaxed_in": "r²SCAN+rVV10", "starting_structure": "a calculated one from the Materials Project"}, "ground_state": {"method": "r²SCAN+rVV10", "program": "our DFT code", "energy_above_hull_meV_per_atom": 51, "magnetic_order": "antiferromagnetic", "kind_of_order_is_decided_in_this_method": false}, "notes_on_the_results": {"notes": ["A run for this analysis departs from the ground state's: the gap between the same k-points is 0.27 eV in place of 0.42. So one of the two isn't converged, or they are in different states. For that reason its figures, which follow, don't count as the crystal's values. Filled states per atom, of the shells that this analysis covers, with their centre, and in brackets their mean energies around the 10% and the 90% mark: Fe 3d, 6.4 electrons at −3.40 eV (−5.49 to −0.39); Ga 4s, 1.0 electrons at −9.41 eV (−15.47 to −5.58); Ga 4p, 1.6 electrons at −7.99 eV (−14.89 to −3.92); S 3p, 4.7 electrons at −4.59 eV (−7.28 to −2.13). Energies are from the valence-band top, and states are counted down to −12 eV, or −17 for Ga 4s, Ga 4p and S 3p. A shell may have gaps between its marks, and a little weight in a distant band can pull either one far out.", "A run for this analysis departs from the ground state's: the gap between the same k-points is 0.27 eV in place of 0.42. So one of the two isn't converged, or they are in different states. For that reason its figures, which follow, don't count as the crystal's values. States within 0.3 eV of the valence-band top: 85% Fe 3d, 7% S 3p, 2% Ga 4s, 1% Ga 4p and 5% in other orbitals. The highest filled state itself is 88% Fe 3d, 6% S 3p, 1% Ga 4s, 1% Ga 4p and 4% in other orbitals. States within 0.3 eV of the conduction-band bottom: 87% Fe 3d, 7% S 3p, 2% Ga 4s, 1% Ga 4p and 3% in other orbitals. The lowest empty state itself is 69% Fe 3d, 11% Ga 4s, 10% S 3p, 2% Ga 4p and 8% in other orbitals. The analysis covers only Fe 3d, Ga 4s, Ga 4p and S 3p, so any other shell, such as the s of Fe, counts among the other orbitals, however large its part.", "The remaining notes are on the crystal's structure and ground state.", "Another structure of this formula, one from the Materials Project in space group P6_3/mmc, lies 10 meV per atom below the crystal.", "The magnetic order is in doubt, since the runs that ranked the orders may have filled the orbitals differently.", "In its magnetic order, a distortion strains the crystal by up to 0.7% and shifts atoms by up to 0.04 Å, which is averaged out in the structure that is given."]}, "run_times": {"this_property": ["Our DFT code, r²SCAN+rVV10 single point with density of states, 2 runs (18 atoms, 2,304-point k-mesh for the density of states, spin-polarised): 3.0 min (320 k-points) and 4.0 min (1,008 k-points) on 16 vCPUs (AMD EPYC)."]}}